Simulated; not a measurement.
{"formula": "Cs2RbHg2F7", "space_group": "I4/mmm", "property": "refractive index and optical absorption", "method": {"name": "r²SCAN by independent particles, moved to HSE06's gap, without excitons, local fields, phonons or spin–orbit coupling", "program": "dft", "known_error": "In our tests on 54 crystals with direct gaps over 1.2 eV, it missed the refractive index measured below the gap by 3% on average, while Abbe numbers were about a quarter too high, and absorption near the edge was often only half the measured."}, "notes": ["If p, d or f levels of Hg form a band edge, spin–orbit coupling mixes them, which can brighten a weak or forbidden transition, though not one that parity forbids, and can shrink the spread between polarisations.", "The onsets share the error of HSE06's gap. In our tests on 150 semiconductors to which it gave 1 to 4 eV, HSE06 missed the measured gap by 0.3 eV on average, and was up to about 1 eV too narrow in ionic ones.", "Coordinates of k are in the reciprocal axes of the conventional cell.", "The remaining notes are on the crystal's structure and ground state.", "The gap of a halide in r²SCAN is typically 25 to 35% too narrow, by our tests.", "With spin–orbit coupling a gap in r²SCAN is usually too narrow, so it needn't be nearer the real one than the gap without."], "caution": "Some of these results are doubtful; see the notes after them.", "values": {"refractive_index_at_long_wavelengths": 1.6, "electronic_permittivity": 2.57, "refractive_index_at_589_nm": 1.63, "birefringence_at_long_wavelengths": 0.003, "birefringence_at_589_nm": 0.001, "abbe_number": 38, "onset_of_direct_absorption_at_1_per_μm_eV": 4.81, "onset_above_band_gap_eV": 1.74, "onset_of_direct_absorption_at_10_per_μm_eV": 5.2, "direct_absorption_at_589_nm_per_μm": 0, "efficiency_of_an_ideal_solar_cell_0.5_μm_thick_by_direct_absorption_percent": 0.0}, "structure": {"cell": {"a": 4.594, "c": 23.45}, "sites": [["Cs", "4e", 0, 0, 0.1822], ["Rb", "2a", 0, 0, 0], ["Hg", "4e", 0, 0, 0.4037], ["F", "2b", 0, 0, 0.5], ["F", "4e", 0, 0, 0.3076], ["F", "8g", 0, 0.5, 0.0914]], "relaxed_in": "r²SCAN", "starting_structure": "a calculated one from the Alexandria database"}, "ground_state": {"method": "r²SCAN", "program": "dft", "energy_above_hull_meV_per_atom": 7, "magnetic_order": "none"}, "notes_on_the_results": {"notes": ["Every transition is moved up by 1.27 eV, which makes the least direct gap 4.72 eV, as in HSE06. The band gap in HSE06 is 3.07 eV, and without phonons nothing is absorbed between the two.", "The transition across r²SCAN's least direct gap, at a point near k = (0.19, 0, 0), is weak: its Kane energy 2|p|²/m is 0.02 eV, as a mean over polarisations (0.00 across c and 0.07 along c). The first transition at that point whose mean Kane energy is 1 eV or more lies 1.14 eV higher.", "Some polarisation reaches 1 per μm at 4.75 eV, and at 5.02 eV all of them do, a spread of 0.27 eV. By axis, it is first reached at 5.02 eV across c and 4.75 eV along c.", "Up to 12 eV, the mean ε₂, smoothed by 0.1 eV, has peaks of 2.2 at 5.9 eV, 1.9 at 6.7 eV and 1.2 at 10.1 eV.", "Sunlight (AM1.5G) offers 1.5 mA/cm² above the band gap of 3.07 eV, of which a film 500 nm thick on a mirror, with no reflection at its front, absorbs 0.0 by direct transitions. With only the radiative loss of a perfect absorber with that gap, a film's efficiency would be 0.0%. With so indirect a gap a real film also absorbs with a phonon's help, as silicon does, and could be far more efficient.", "Spin–orbit coupling, which is left out, narrows the least direct gap by 0.13 eV, and may move the onsets by as much."]}, "run_times": {"this_property": ["HSE06 single point with band energies (12 atoms, 49 k-points, bands at 6 k-points): 16 s on 16 vCPUs (AMD EPYC).", "r²SCAN single point with independent-particle optics (12 atoms, 72 k-points, 106 bands, k·p interpolation between the k-points): 41 s on 4 vCPUs (AMD EPYC).", "r²SCAN single point with independent-particle optics (12 atoms, 72 k-points, 1 k-point for the optics, 23 empty bands): 12 s on 4 vCPUs (AMD EPYC).", "Together these used 7.8 vCPU-minutes."]}}